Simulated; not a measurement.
{"formula": "BiCu3O2(SeO3)2Br", "space_group": "Pmmn", "property": "magnetic ground state among collinear orders", "method": {"name": "r²SCAN+rVV10", "program": "dft", "known_error": "On insulators without a U in our tests, it told rightly whether a magnet has a net moment or is an antiferromagnet in 124 of 135, missed measured ordered moments by 0.4 μB on average, and gave an order to 9 of 22 that really have none. Its competing phases and elements may have used any of our builds. Put on one zero, their energies agreed within 0.13 meV per atom in nine of ten, but about one magnetic run in fifty ended in another state."}, "notes": ["The moments are spins alone, and a site's is that within a sphere whose radius is about 0.4 of its atom's shortest bond.", "A label such as Cu1 counts that element's sites, in the structure's order.", "The values with spin–orbit coupling rest on a further run, with no atom moved and the spins started along c. All the others leave it out.", "Without a U, the gap in r²SCAN+rVV10 of a compound with moments on an open d shell can be several times too narrow."], "caution": "Some of these results are doubtful; see the notes after them.", "structure": {"origin_choice": 2, "cell": {"a": 6.318, "b": 9.654, "c": 7.22}, "sites": [["Bi", "2a", 0.25, 0.25, 0.2469], ["Cu", "2a", 0.25, 0.25, 0.7934], ["Cu", "4c", 0, 0, 0], ["Se", "4e", 0.25, 0.5562, 0.6071], ["Br", "2b", 0.25, 0.75, 0.1542], ["O", "4e", 0.25, 0.1135, 0.9907], ["O", "4e", 0.25, 0.1181, 0.5878], ["O", "8g", 0.0396, 0.5828, 0.7532]], "relaxed_in": "r²SCAN+rVV10", "starting_structure": "a measured one from the Crystallography Open Database"}, "values": {"magnetic_order": "ferromagnetic", "kind_of_order_is_decided_in_this_method": false, "net_moment_μB_per_formula_unit": 3.0, "magnetisation_T": 0.16, "site_moments_μB": {"Cu1": 0.67, "Cu2": 0.67, "O1": 0.24, "O2": 0.05, "O3": 0.06}, "with_spin_orbit": {"sizes_of_spin_moments_μB": {"Cu": 0.67, "O": {"from": 0.06, "to": 0.24}}, "net_spin_moment_μB_per_formula_unit": 2.99}, "without_it_on_the_same_k_points": {"sizes_of_spin_moments_μB": {"Cu": 0.67, "O": {"from": 0.05, "to": 0.24}}, "net_spin_moment_μB_per_formula_unit": 3.0}, "list_of_orders": [{"order": "spins opposed in none of the Cu2–Cu2 pairs at 3.16 Å, none of the Cu1–Cu2 pairs at 3.25 Å, none of the bridged Cu2–Cu2 pairs at 5.77 Å, none of the Cu1–Cu1 pairs at 6.32 Å, all of the Cu1–Cu2 pairs at 6.41 Å and none of the Cu1–Cu1 pairs at 6.50 Å", "energy_meV_per_magnetic_atom": 0.0}, {"order": "parallel spins", "energy_meV_per_magnetic_atom": 0}, {"order": "spins opposed in none of the Cu2–Cu2 pairs at 3.16 Å, half of the Cu1–Cu2 pairs at 3.25 Å, all of the bridged Cu2–Cu2 pairs at 5.77 Å, none of the Cu1–Cu1 pairs at 6.32 Å, half of the Cu1–Cu2 pairs at 6.41 Å and none of the Cu1–Cu1 pairs at 6.50 Å", "energy_meV_per_magnetic_atom": 3.7}, {"order": "spins opposed in half of the Cu2–Cu2 pairs at 3.16 Å, 1/4 of the Cu1–Cu2 pairs at 3.25 Å, half of the bridged Cu2–Cu2 pairs at 5.77 Å, all of the Cu1–Cu1 pairs at 6.32 Å, 1/4 of the Cu1–Cu2 pairs at 6.41 Å and half of the Cu1–Cu1 pairs at 6.50 Å", "energy_meV_per_magnetic_atom": 6.1}]}, "ground_state": {"method": "r²SCAN+rVV10", "program": "dft", "energy_above_hull_meV_per_atom": 0}, "notes_on_the_results": {"notes": ["By their coarse meshes of k-points, the list's energies can be several meV off.", "The magnetic order is undecided, since the lowest states are too close to rank with confidence. One of them has opposed spins and no net moment, and the values are for another. The pairs that Br bridges at over 140° are Cu–Br–Cu at 6.32 Å (166°).", "This is the lowest state found from 19 collinear starts. The list's distances and energies, per Cu, are from rougher runs with fewer k-points, on the structure relaxed from parallel spins. With the full k-points, and relaxed only where that promised a gain, the best other state lies within 0.1 meV per Cu of it. The gap depends on the order: in r²SCAN+rVV10 and on the same k-points, another state, with opposed spins and no net moment, has a gap that is 0.09 eV wider. In the rougher runs, an opposed order at +3.8 meV per Cu has a gap in r²SCAN+rVV10 that is 0.23 eV wider than parallel spins'. The list leaves out further states, from +3.8 up."]}}